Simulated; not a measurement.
{"formula": "CsDy2CuS4", "space_group": "Cmcm", "property": "effective masses", "method": {"name": "r²SCAN without spin–orbit coupling or phonons, as the bare bands' conductivity masses, averaged over each edge's carriers at 300 K", "program": "Our DFT code and BoltzTraP2 26.3.1", "known_error": "We have no test with 4f electrons in the core, and in our tests against HSE06 with spin–orbit coupling, r²SCAN's mean masses were 8% off for the electrons of 12 semiconductors and 13% off for the holes of nine, which were mostly too light."}, "notes": ["A carrier's mass is the harmonic mean over directions.", "The distance to the next band is the least at one k-point, among the states within 0.1 eV of the edge.", "Real 4f levels, which are left out, can lie within the gap, and then take the place of a band edge.", "Coordinates of k are in the reciprocal axes of the conventional cell.", "The remaining notes are on the crystal's structure and ground state.", "Dy is calculated as trivalent, with its 4f electrons held in the core, so their moment and levels are left out. Its PAW file is pslibrary's, regenerated with an added f projector that was set by agreement with VASP.", "r²SCAN puts Cu's and Ag's filled d levels too high, so such a compound's gap is typically 0.6 to 1.1 eV too narrow, and can close."], "structure": {"cell": {"a": 3.995, "b": 14.025, "c": 13.821}, "sites": [["Cs", "4c", 0, 0.1052, 0.25], ["Dy", "8f", 0, 0.3658, 0.061], ["Cu", "4c", 0, 0.8306, 0.25], ["S", "4a", 0, 0, 0], ["S", "4c", 0, 0.4161, 0.25], ["S", "8f", 0, 0.2561, 0.6057]], "relaxed_in": "r²SCAN", "starting_structure": "a calculated one from the Alexandria database"}, "values": {"electron_mass_mₑ": 0.62, "electron_masses_by_direction_mₑ": {"along a": 0.3, "along b": 1.1, "along c": 1.8}, "electron_density_of_states_mass_mₑ": 0.82, "effective_density_of_conduction_states_at_300_K_per_cm3": 1.9e+19, "conduction_bottom_at": "zone-boundary point k = (0, 1, 0)", "distance_to_the_next_conduction_band_eV": 0.03, "hole_mass_mₑ": 2.1, "hole_masses_by_direction_mₑ": {"along a": 1.1, "along c": 3.0, "along b": 6.2}, "hole_density_of_states_mass_mₑ": 3.8, "effective_density_of_valence_states_at_300_K_per_cm3": 1.8e+20, "valence_top_at": "near k = (0, 1, 0.44)", "distance_to_the_next_valence_band_eV": 0.0}, "ground_state": {"method": "r²SCAN", "program": "our DFT code", "energy_above_hull_meV_per_atom": 0, "magnetic_order_without_4f_moments": "none"}, "run_times": {"this_property": ["Our DFT code, r²SCAN single point with band energies, 5 runs (16 atoms, 24 k-points): from 13 s to 49 s (both of those: bands at 320 k-points) on 16 vCPUs, summing to 2.2 min.", "Our DFT code, r²SCAN single point with band energies, 2 runs (16 atoms, 24 k-points): 19 s (bands at 1 k-point) and 28 s (bands at 12 k-points) on 4 vCPUs (Intel Xeon).", "BoltzTraP2, band interpolation and Boltzmann transport (16 atoms, 7 bands, 409 irreducible k-points): 21 s on 4 vCPUs (Intel Xeon).", "Together these used 39 vCPU-minutes."]}}